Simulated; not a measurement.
{"formula": "FrTl3Br4", "space_group": "Cmmm", "property": "effective masses", "method": {"name": "r²SCAN+rVV10 without spin–orbit coupling or phonons, as the bare bands' conductivity masses, averaged over each edge's carriers at 300 K", "program": "The DFT code and BoltzTraP2 26.3.1", "known_error": "Without spin–orbit coupling, masses in compounds of Tl, Pb, Bi, Po or At can be far off, and in our tests on two lead chalcogenides were about four times the measured ones or more."}, "notes": ["A carrier's mass is the harmonic mean over directions.", "The distance to the next band is the least at one k-point, among the states within 0.1 eV of the edge.", "Spin–orbit coupling on its heavy atoms can change the masses markedly.", "Coordinates of k are in the reciprocal axes of the conventional cell.", "The remaining notes are on the crystal's structure and ground state.", "Nearly all the compounds of Fr from which the hull is built are copies of like elements' compounds, so a missing competing phase is likelier than usual.", "Without spin–orbit coupling, the gap in r²SCAN+rVV10 of a halide of Tl or Pb is typically about 10% too narrow.", "With spin–orbit coupling a gap in r²SCAN+rVV10 is usually too narrow, so it needn't be nearer the real one than the gap without."], "structure": {"cell": {"a": 9.648, "b": 13.595, "c": 4.791}, "sites": [["Fr", "2a", 0, 0, 0], ["Tl", "2b", 0.5, 0, 0], ["Tl", "4f", 0.25, 0.25, 0.5], ["Br", "4h", 0.2702, 0, 0.5], ["Br", "4i", 0, 0.2594, 0]], "relaxed_in": "r²SCAN+rVV10", "starting_structure": "a guess, made by putting other elements into another crystal's structure, with its cell estimated from like compounds, by learned potentials and a fit to DFT's volumes"}, "values": {"electron_mass_mₑ": 0.43, "electron_masses_by_direction_mₑ": {"along c": 0.31, "along a": 0.32, "along b": 1.6}, "electron_density_of_states_mass_mₑ": 0.6, "effective_density_of_conduction_states_at_300_K_per_cm3": 1.2e+19, "conduction_bottom_at": "zone-boundary point k = (0, 1, 0.5)", "distance_to_the_next_conduction_band_eV": 0.34, "hole_mass_mₑ": 1.2, "hole_masses_by_direction_mₑ": {"along a": 1.0, "along c": 1.3, "along b": 1.6}, "hole_density_of_states_mass_mₑ": 1.9, "effective_density_of_valence_states_at_300_K_per_cm3": 6.5e+19, "valence_top_at": "zone-boundary point k = (0.5, 0.5, 0.5)", "distance_to_the_next_valence_band_eV": 0.33}, "ground_state": {"method": "r²SCAN+rVV10", "program": "dft", "energy_above_hull_meV_per_atom": 59, "magnetic_order": "none"}, "run_times": {"this_property": ["r²SCAN+rVV10 single point with band energies (8 atoms, 32 k-points, bands at 42 k-points): 30 s on 4 vCPUs (Intel Xeon).", "r²SCAN+rVV10 single point with band energies, 5 runs (8 atoms, 32 k-points): from 17 s (bands at 145 k-points) to 46 s (bands at 320 k-points) on 16 vCPUs (Intel Xeon), summing to 2.5 min.", "BoltzTraP2, band interpolation and Boltzmann transport (8 atoms, 4 bands, 650 irreducible k-points): 19 s on 4 vCPUs (AMD EPYC).", "Together these used 42 vCPU-minutes."]}}